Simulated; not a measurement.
{"formula": "NiPt2F11", "space_group": "Ibam", "property": "Bader charges", "method": {"name": "r²SCAN+U+rVV10 (U = 2.4 eV on Ni), with Bader's analysis of the density", "program": "our DFT code", "known_error": "In our tests on over 100 crystals, our DFT code's and VASP's mean charges of an element differed by 0.01 e in the median, and by about 0.3 e at most, in perchlorates, where our DFT code's match a calculation with all the electrons."}, "notes": ["Sites are numbered by element in the order of the structure's list, and are given only where an element's atoms differ by 0.05 e or more.", "A Bader charge is not an oxidation state: in a salt it's usually smaller, and in an alloy it also counts how the atoms share the space.", "Our own script averages the atoms' charges, and gives any maximum of the density on a bond between two like atoms of a non-metal or metalloid to those atoms.", "Electrons between the atoms, as in an electride, count as an atom's unless the density has a maximum there.", "The values leave out spin–orbit coupling.", "The remaining notes are on the crystal's structure and ground state.", "r²SCAN+U+rVV10 can choose the wrong magnetic order, or give one to a crystal that really has none."], "caution": "The crystal's structure or ground state is in some doubt; see the notes after the results.", "structure": {"cell": {"a": 8.341, "b": 8.86, "c": 9.875}, "sites": [["Ni", "4a", 0, 0, 0.25], ["Pt", "8j", 0.1789, 0.3469, 0], ["F", "4d", 0.5, 0, 0], ["F", "8j", 0.1706, 0.6965, 0], ["F", "16k", 0.0715, 0.2378, 0.1395], ["F", "16k", 0.1954, 0.0431, 0.3661]], "relaxed_in": "r²SCAN+U+rVV10 (U = 2.4 eV on Ni)", "starting_structure": "a calculated one from the Alexandria database"}, "values": {"mean_charges_e": {"Ni": 1.63, "Pt": 2.2, "F": -0.55}, "charges_of_unlike_sites_e": {"F1": -0.56, "F2": -0.45, "F3": -0.54, "F4": -0.6}, "mean_basin_volumes_Å3": {"Ni": 9.6, "Pt": 11.7, "F": 13.0}}, "ground_state": {"method": "r²SCAN+U+rVV10", "program": "our DFT code", "energy_above_hull_meV_per_atom": 161, "magnetic_order": "ferromagnetic", "kind_of_order_is_decided_in_this_method": false}, "notes_on_the_results": {"notes": ["The basins leave out 3% of the cell, where the density is under 0.001 electrons per bohr³.", "The remaining notes are on the crystal's structure and ground state.", "Started from a learned potential's guess instead, DFT relaxes the crystal into another form, with space group C2 and 14.02 Å³ per atom, which is 55 meV per atom lower, and which the energy above the hull doesn't count.", "The magnetic order is undecided, since the lowest states are too close to rank with confidence.", "The ground state's Fermi level lies about 0.2 eV below a gap of about 1.8 eV, with 2 holes between them for every 28 atoms.", "The crystal comes out as a metal with its U, which suits insulators: a U favours moments, and an order of charges or orbitals that would open a gap can be missed."]}, "run_times": {"this_property": ["Our DFT code, r²SCAN+U+rVV10 single point with Bader charges (28 atoms, 256 k-points, spin-polarised): 98 s on 16 vCPUs (AMD EPYC)."]}}